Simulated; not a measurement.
{"formula": "SrZnNi(PO4)2", "space_group": "P-1", "property": "surface energy and band edges", "of": {"face": "(0 1 -1)", "termination": "2 O, with O at 0.50 Å beneath it as cut"}, "method": {"name": "r²SCAN+U (U = 2.4 eV on Ni) on a slab", "program": "dft", "known_error": "Magnets with a gap are untested, and on ten faces of other crystals ionisation energies were on average 0.8 eV too low in r²SCAN and 0.4 eV off in HSE06, and up to 1.7 and 1.1 too low. No slab in those tests had a U."}, "notes": ["The slab was started in the crystal's magnetic order, and no other was tried at the face.", "The band edges are the crystal's own, and leave out the face's states in the gap.", "The moments are sizes, for each element's outermost atoms, however deep those lie. Each is within a sphere whose radius is about 0.4 of its atom's shortest bond, so a change in that bond at the face changes the value by that alone.", "The cut breaks 4.1 Ni–O (2.11 Å), 4.1 Sr–O (2.62 Å) and 4.1 Zn–O (2.04 Å) bonds per nm², for the two new faces together.", "With a U, the d or f electrons at a face may have several states, and no other was sought.", "The slab is bare and stoichiometric. A learned potential (PET-OMat) chose its cut and starting positions, from which r²SCAN+U relaxed it, with its middle held. A reconstruction may have been missed.", "The remaining notes are on the crystal's structure and ground state.", "In our tests on oxides of divalent Mn or Ni, the gap in r²SCAN with a U was mostly too narrow, by up to 1.8 eV.", "r²SCAN+U can choose the wrong magnetic order, or give one to a crystal that really has none."], "structure": {"cell": {"a": 5.419, "b": 6.842, "c": 9.264, "alpha": 110.65, "beta": 101.73, "gamma": 97.95}, "sites": [["Sr", "2i", 0.2551, 0.2016, 0.4491], ["Zn", "2i", 0.4866, 0.3859, 0.144], ["Ni", "2i", 0.1381, 0.8534, 0.0607], ["P", "2i", 0.1003, 0.5758, 0.2636], ["P", "2i", 0.343, 0.0223, 0.8017], ["O", "2i", 0.122, 0.4096, 0.1017], ["O", "2i", 0.1211, 0.9523, 0.8686], ["O", "2i", 0.1591, 0.8005, 0.263], ["O", "2i", 0.1721, 0.4734, 0.7126], ["O", "2i", 0.2394, 0.9993, 0.6312], ["O", "2i", 0.3043, 0.5525, 0.3937], ["O", "2i", 0.451, 0.1171, 0.1936], ["O", "2i", 0.5015, 0.2526, 0.92]], "relaxed_in": "r²SCAN+U (U = 2.4 eV on Ni)", "starting_structure": "a calculated one from the Open Quantum Materials Database", "slab": {"atoms": 156, "thickness_A": 19.0, "surface_cell": {"a": 9.38, "b": 10.84, "gamma": 107.6}}}, "values": {"surface_energy_J_per_m2": 0.54, "ionisation_energy_eV": 7.54, "electron_affinity_eV": 3.36, "gap_at_face_eV": 3.61, "filled_surface_states_above_valence_top_eV": 0.46, "empty_surface_states_below_conduction_bottom_eV": 0.1, "tensile_surface_stress_averaged_over_directions_N_per_m": 0.8, "outer_atoms_move_out_from_slab_middle_A": {"O": -0.11}, "moment_within_spheres_of_topmost_atoms_μB": {"Ni": 1.68}, "their_moment_within_spheres_in_the_crystal_μB": {"Ni": 1.71}}, "ground_state": {"method": "r²SCAN+U", "program": "dft", "energy_above_hull_meV_per_atom": 3, "magnetic_order": "antiferromagnetic"}, "notes_on_the_results": {"notes": ["A calculation of the band edges in HSE06 failed."]}, "run_times": {"this_property": ["The learned potential PET-OMat, first guess at the structure, which DFT may not use (52 atoms): 16 s on 4 vCPUs (AMD EPYC).", "The learned potential PET-OMat, screening and relaxations of candidate slabs, 6 runs: from 8 s (at most 96 atoms) to 17 min (at most 200 atoms, 11 faces) on 16 vCPUs, summing to 27 min.", "r²SCAN+U relaxation in a fixed cell, 6 runs (spin-polarised, cell with vacuum): from 2.0 min (104 atoms, 4 k-points, 6 steps) to 6.2 min (156 atoms, 4 k-points, 8 steps) on 16 vCPUs (AMD EPYC), summing to 21 min.", "r²SCAN+U single point, 12 runs (spin-polarised): from 23 s (52 atoms, 18 k-points) to 3.4 min (156 atoms, 6 k-points, cell with vacuum) on 16 vCPUs (AMD EPYC), summing to 19 min.", "r²SCAN+U single point with band energies, 5 runs (spin-polarised): from 23 s (52 atoms, 12 k-points, bands at 1 k-point) to 15 min (156 atoms, 6 k-points, bands at 17 k-points, cell with vacuum) on 16 vCPUs, summing to 28 min.", "HSE06 single point with band energies (52 atoms, 12 k-points, bands at 4 k-points, spin-polarised): 89 s on 32 vCPUs (AMD EPYC).", "HSE06 single point, unfinished (104 atoms, 4 k-points, spin-polarised, cell with vacuum): 9.4 h on 32 vCPUs (AMD EPYC).", "HSE06 single point, 2 runs (104 atoms, 4 k-points, spin-polarised, cell with vacuum): 91 min to 6.7 h each on 32 vCPUs.", "Together these used 588 vCPU-hours.", "These runs were for 3 cuts of its faces together."]}}